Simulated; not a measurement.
{"formula": "YbNiB4", "space_group": "Pbam", "property": "optical response and colour of a metal", "method": {"name": "r²SCAN", "program": "dft", "known_error": "In our tests on 21 metals, its reflectance near 633 nm missed the measured one by 4 percentage points in the median, but by 19 to 28 in copper, TiN and AuAl₂, and in an earlier test by 38 in VN."}, "notes": ["The spectrum is that of independent particles, without local fields or spin–orbit coupling. The free electrons' damping isn't calculated, but taken as 0.1 eV. The transitions between bands are smeared by 0.1 eV, and their lifetimes, which would smooth peaks and dips, are left out.", "A reflectance is a flat surface's at normal incidence, and the colour is that of its mirror reflection in daylight. They and ε are means over polarisations. The film is free-standing and has that mean ε, and the sunlight is AM1.5G. The sphere is far smaller than the wavelength, and a value for a range is a mean over photon energy.", "These are the figures of the magnetic order that is given, and can change much with that order. The plasma energy and colour can be far off if the moments are false. Correlation, which makes the electrons of a narrow f band heavier, is left out, so the real plasma energies are probably lower. r²SCAN misplaces the f levels of Yb, so the transitions from or to them are unreliable.", "The lowest plasmon is taken as the first energy at which ε₁ rises through zero with an ε₂ under 2, or under 5 if that zero is sharp. The strongest peak of energy loss can lie far higher. Over 8 eV ε₁ often grazes zero, so the plasmon can be many eV wide, and another zero could have counted. Its energy hasn't been tested against measurement.", "The remaining notes are on the crystal's structure and ground state.", "A real form can lie above another if it is made at high pressure or temperature. DFT can also misrank two forms, as r²SCAN puts rutile above anatase, and hcp Co above bcc.", "r²SCAN binds trivalent Yb too weakly, by about 0.6 eV for each Yb atom beyond its usual error, and divalent YbCl₂ by 0.4, in our tests against measurement. It also puts Yb's filled 4f levels too high, which narrows the gap of a compound of divalent Yb or closes it."], "caution": "The crystal's structure or ground state is in some doubt; see the notes after the results.", "structure": {"cell": {"a": 5.875, "b": 11.383, "c": 3.338}, "sites": [["Yb", "4g", 0.1279, 0.1502, 0], ["Ni", "4g", 0.1337, 0.4123, 0], ["B", "4h", 0.0225, 0.6914, 0.5], ["B", "4h", 0.113, 0.5472, 0.5], ["B", "4h", 0.1377, 0.9675, 0.5], ["B", "4h", 0.2161, 0.8155, 0.5]], "relaxed_in": "r²SCAN", "starting_structure": "a measured one from the Crystallography Open Database"}, "values": {"unscreened_plasma_energy_of_free_electrons_eV": 2.04, "least_unscreened_plasma_energy_over_polarisations_eV": 1.61, "polarisation_of_plasmon_and_onset": "along c", "lowest_plasmon_eV": 19.56, "interband_onset_eV": null, "reflectance_percent": {"450 nm": 39, "550 nm": 40, "633 nm": 47, "650 nm": 48}, "permittivity_at_633_nm": {"ε1": 0.33, "ε2": 14}, "interband_ε2": {"0.5 eV": 59, "0.75 eV": 49, "1 eV": 32, "1.25 eV": 23, "1.5 eV": 19, "2 eV": 13, "3 eV": 12, "5 eV": 6.7}, "colour_CIELAB": {"L*": 70, "a*": 5, "b*": 3, "C*": 6}, "sunlight_absorbed_by_an_opaque_piece_percent": 50, "daylight_through_a_10_nm_film_percent": 37, "width_of_hyperbolic_range_eV": 0.0, "absorption_of_a_small_sphere_in_water_um2_per_um3": {"400 to 700 nm": 17, "700 to 1350 nm": 6.5}, "mean_interband_ε2_from_800_to_2500_nm": 35}, "ground_state": {"method": "r²SCAN", "program": "dft", "energy_above_hull_meV_per_atom": 30, "magnetic_order": "antiferromagnetic"}, "notes_on_the_results": {"notes": ["The free electrons' plasma energy is 2.04 eV (1.6 along a, 1.6 along b and 2.7 along c). The plasmon is given for light polarised along c, where the crystal conducts best. That polarisation's ε₁ first rises through zero at 0.33 eV, but with an ε₂ of 99 that is too damped to count as a plasmon. The lowest zero that is sharp, or has little loss, is the plasmon at 19.56 eV.", "For light polarised along c, the ε₂ of the transitions between bands is already over 1 at 0.3 eV, the lowest energy that is looked at, so no onset is given. A clear window, in which it stays under 1 just above the plasmon, is looked for only where the plasmon lies under 5 eV.", "At 633 nm, by axis, ε is −0.10 + 13i along a, 0.89 + 14i along b and 0.21 + 15i along c. Depending on the polarisation, it reflects 46% along a, 46% along b and 49% along c, a contrast of 2 points by the unrounded values.", "The absorption of a small sphere of it in water has no strong, clear peak between 0.5 and 5 eV, but rises to 48 μm² per μm³ by 5 eV. The sphere's plasmon needs ε₁ near −3.5 and a small ε₂.", "From 3.00 eV to 5.45 eV, ε₁ is negative for one polarisation and positive for another, and that is the widest of several such stretches. But to count as hyperbolic it has to be larger in size than ε₂ in both, and no such range is 0.05 eV wide. Within that stretch it comes nearest at 3.84 eV, where ε is 2.8 + 9.3i along a, 3.1 + 8.2i along b and −2.3 + 9.4i along c.", "The remaining notes are on the crystal's structure and ground state.", "The crystal lies 30 meV per atom above another structure of this formula, one built by analogy with a form of ErNiB₄, in space group I4/mmm.", "Only some starts reach its moments, and DFT often gives such a metal moments that the real one lacks, so this one's may not be real.", "Spin–orbit coupling takes the ground state's density of states at the Fermi level from 0.34 to 0.54 per eV per atom. So large a change may come from a sharp peak, and is then unreliable.", "Spin–orbit coupling takes the ground state's largest spin moment from 0.38 to 0.17 μB."]}, "run_times": {"this_property": ["r²SCAN single point with independent-particle optics (48 atoms, 216 k-points, 234 empty bands, k·p interpolation between the k-points, spin-polarised): 2.8 h on 16 vCPUs (AMD EPYC)."]}}